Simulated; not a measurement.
{"formula": "Rb2NaNp3S8", "space_group": "Pc", "property": "magnetic ordering temperature, exchange couplings and magnons", "method": {"name": "r²SCAN linear response, with a classical Monte Carlo", "program": "The DFT code and UppASD 6.0.2", "known_error": "Our tests had too few crystals with such spins to give its error."}, "notes": ["These values belong to the calculated collinear order, which may well not be the real one, and another order would have others.", "The spins are turned slightly, with all the electrons free to relax, and the energy is mapped on E = −Σ J e·e over pairs of unit vectors, so a positive J favours parallel spins.", "The response is on a k-mesh of 32 points, with 292 empty bands and a smearing of 0.05 eV.", "The Curie–Weiss temperature is much rougher than an ordering temperature, and can have the wrong sign where couplings compete.", "An element's sites are numbered as they come in the structure.", "The remaining notes are on the crystal's structure and ground state.", "A partly filled 5f shell has several states in r²SCAN, and a calculation can end in one that is up to 0.1 eV per atom above the lowest, with another gap and another ranking of the magnetic orders. An order of the 5f electrons can distort a crystal far more here than it really does: in our tests it strained a cubic one by 3.5%.", "The ground state's moments on neptunium are the spins alone, without the orbital moments that spin–orbit coupling brings. The real moments on neptunium, and their order, may be quite different, or they may vanish.", "r²SCAN puts the filled 5f levels of neptunium too high and the empty ones too low, so the real gap may be much wider than r²SCAN's.", "r²SCAN+rVV10 can choose the wrong magnetic order, or give one to a crystal that really has none."], "caution": "Some of these results are doubtful; see the notes after them.", "structure": {"cell": {"a": 8.088, "b": 8.027, "c": 13.892, "beta": 106.55}, "sites": [["Rb", "2a", 0, 0.2484, 0], ["Rb", "2a", 0.0046, 0.2514, 0.3394], ["Na", "2a", 0.5117, 0.2517, 0.421], ["Np", "2a", 0.4887, 0.2476, 0.9145], ["Np", "2a", 0.4963, 0.0031, 0.6671], ["Np", "2a", 0.4965, 0.4982, 0.6673], ["S", "2a", 0.3092, 0.2532, 0.7173], ["S", "2a", 0.3128, 0.0086, 0.9742], ["S", "2a", 0.3148, 0.4877, 0.978], ["S", "2a", 0.3175, 0.2574, 0.2105], ["S", "2a", 0.6783, 0.2597, 0.6295], ["S", "2a", 0.6781, 0.4815, 0.8555], ["S", "2a", 0.6795, 0.0149, 0.8588], ["S", "2a", 0.6809, 0.2516, 0.1141]], "relaxed_in": "r²SCAN+rVV10", "starting_structure": "a calculated one from the Alexandria database"}, "values": {"curie_temperature_K": null}, "ground_state": {"method": "r²SCAN+rVV10", "program": "dft", "energy_above_hull_meV_per_atom": 83, "magnetic_order": "ferromagnetic", "kind_of_order_is_decided_in_this_method": false}, "notes_on_the_results": {"notes": ["Because of the f moments of Np, none of the figures below is given as a value.", "In this calculation it is an insulator. Its spins are Np2 2.92, Np3 2.13 and Np1 2.94 μB, with what they induce around them. The moments on S3 (0.12 μB), S4 (0.13 μB), S6 (0.13 μB) and S5 (0.16 μB) count as induced, and not as spins. Spin–orbit coupling is left out, and the functional describes the f moments of Np badly, so what follows may be far from the truth.", "The chief couplings in meV, each with the first atom's number of such neighbours: Np2–Np3 +21.6 (1 at 3.97 Å), +16.8 (1 at 4.05 Å); Np2–Np1 +13.4 (1 at 3.97 Å), +10.7 (1 at 4.03 Å); Np3–Np1 +18.7 (1 at 4.00 Å), +15.1 (1 at 4.05 Å); Np3–Np3 −0.04 (2 at 8.09 Å).", "All of one atom's couplings add up to: Np2 +61.9, Np3 +71.4, Np1 +57.7 meV. The model fades them out between 7 and 14 Å, and each sum is of the faded ones, though the chief couplings are given whole.", "This order isn't quite stable in the model, but cooling it in UppASD finds nothing that is lower by a thousandth of its energy.", "In a classical Monte Carlo (UppASD) it orders at 90 K, against 248 K in mean field. In one direction its order has next to no stiffness, since its layers or chains are hardly coupled or since couplings cancel, and a lone layer or chain of such spins never quite orders. So the Monte Carlo's figure is only an estimate: the temperature at which the order spreads across the finite sample that was simulated, or across one of its layers. Whether and where the real crystal orders would depend on its anisotropy and on quantum fluctuations, which are left out. The Curie–Weiss temperature is +233 K for these classical spins.", "Magnons, by UppASD's linear spin-wave theory without anisotropy: their band is 92 meV wide, and some spins twist almost freely, at least in one direction, so no stiffness is given for the long waves.", "With the same couplings, quantum spins that all had one S would have mean-field and Curie–Weiss temperatures (S + 1)/S times as large as these classical ones. But the model's moments differ in size, and if the real spins do too, no such factor holds.", "The remaining notes are on the crystal's structure and ground state.", "The crystal's relaxation began in space group R3m with 14 atoms in the primitive cell, and didn't keep that symmetry.", "The magnetic order is undecided, since an order that lay near or below parallel spins in rougher runs has no final run on this structure."]}, "run_times": {"this_property": ["r²SCAN single point (28 atoms, 24 k-points, spin-polarised, light settings): 15 min on 16 vCPUs (Intel Xeon).", "r²SCAN single point with exchange couplings (28 atoms, 32 k-points, spin-polarised): 36 min on 32 vCPUs (Intel Xeon).", "UppASD, classical Heisenberg Monte Carlo temperature scan with the model's ground state and spin waves (6 spins and 232 couplings per cell, supercells of some thousands of spins): 76 s on 16 vCPUs (AMD EPYC).", "Together these used 24 vCPU-hours."]}}